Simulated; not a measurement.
{"formula": "Ba2V2O7", "space_group": "C2/m", "property": "Seebeck coefficient against doping and temperature", "of": {"carriers": "electrons"}, "method": {"name": "Boltzmann equation at a constant relaxation time, on HSE06's bands with spin–orbit coupling, as our own script fitted them to its levels and r²SCAN's", "program": "The DFT code and BoltzTraP2 26.3.1", "known_error": "In our only tests with gaps over 1 eV in r²SCAN, on three oxides and TiCoSb, whose gaps reach 2.2 eV, it fell short of all 14 measured coefficients, typically by a third."}, "notes": ["BoltzTraP2 interpolated the bands from 154 k-points that symmetry leaves distinct, and misses further points near the edges by about 1 meV.", "Each mass is that of one parabolic band with as many electrons and the same conductivity or Seebeck coefficient.", "The values without an axis are for grains of all orientations side by side. In so low a symmetry the axes are the conductivity's principal ones, which are found anew at each doping and temperature.", "While one sign of carrier conducts, the coefficient depends on how the relaxation time changes with energy, and not on its length. The second set of values has scattering in proportion to the density of states, which in doped crystals missed measurements by more, nearly always falling short, and sometimes had the wrong sign.", "Doping only moves the Fermi level in the static crystal's bands, which is crude at 10²¹ per cm³. Phonon drag and polarons are left out, and whether the crystal can be so doped or so heated isn't calculated.", "The remaining notes are on the crystal's structure and ground state.", "In our tests on thirteen oxides of pentavalent V, the gap in r²SCAN was from 13% narrower than the measured one to 30% wider, and more often wider."], "caution": "Some of these results are doubtful; see the notes after them.", "structure": {"cell": {"a": 8.005, "b": 10.128, "c": 5.053, "beta": 99.84}, "sites": [["Ba", "4g", 0, 0.2951, 0], ["V", "4i", 0.2138, 0, 0.43], ["O", "2c", 0, 0, 0.5], ["O", "4i", 0.3537, 0, 0.7186], ["O", "8j", 0.2426, 0.1368, 0.2519]], "relaxed_in": "r²SCAN", "starting_structure": "a calculated one from the Alexandria database"}, "values": {"net_doping_per_cm3": [1e+18, 1e+19, 1e+20, 1e+21], "seebeck_coefficient_microvolt_per_K": {"300 K": [-700, -502, -305, -127], "600 K": [-777, -579, -381, -187], "900 K": [-809, -611, -412, -214]}, "seebeck_coefficient_with_scattering_by_density_of_states_microvolt_per_K": {"300 K": [-649, -450, -253, -69], "600 K": [-727, -529, -331, -138], "900 K": [-773, -574, -376, -180]}, "seebeck_coefficient_by_axis_microvolt_per_K": {"best conducting": {"300 K": [-699, -501, -304, -124], "600 K": [-774, -576, -378, -183], "900 K": [-807, -609, -411, -212]}, "second": {"300 K": [-684, -486, -289, -109], "600 K": [-760, -562, -364, -170], "900 K": [-795, -596, -398, -200]}, "third": {"300 K": [-799, -600, -403, -203], "600 K": [-835, -637, -438, -234], "900 K": [-844, -645, -446, -244]}}, "conductivity_over_relaxation_time_1e18_per_ohm_m_s": {"300 K": [0.0093, 0.092, 0.91, 7.7], "600 K": [0.006, 0.06, 0.59, 5.3], "900 K": [0.0042, 0.042, 0.41, 3.8]}, "conductivity_over_relaxation_time_by_axis_1e18_per_ohm_m_s": {"best conducting": {"300 K": [0.016, 0.16, 1.6, 13], "600 K": [0.01, 0.1, 0.99, 8.8], "900 K": [0.0069, 0.069, 0.68, 6.2]}, "second": {"300 K": [0.01, 0.1, 0.99, 7.5], "600 K": [0.0057, 0.057, 0.56, 4.8], "900 K": [0.0037, 0.037, 0.36, 3.2]}, "third": {"300 K": [0.0018, 0.018, 0.18, 2.4], "600 K": [0.0022, 0.022, 0.22, 2.3], "900 K": [0.0019, 0.019, 0.19, 1.8]}}, "fermi_level_above_the_conduction_band_bottom_eV": {"300 K": [-0.15, -0.09, -0.03, 0.05], "600 K": [-0.37, -0.25, -0.13, 0.0], "900 K": [-0.6, -0.43, -0.25, -0.06]}, "conductivity_mass_in_electron_masses": {"300 K": [3.0, 3.0, 3.1, 3.6], "600 K": [4.7, 4.7, 4.8, 5.4], "900 K": [6.8, 6.8, 6.9, 7.5]}, "seebeck_mass_in_electron_masses": {"300 K": [5.0, 5.0, 4.9, 4.9], "600 K": [4.5, 4.5, 4.5, 4.3], "900 K": [3.8, 3.8, 3.8, 3.6]}, "highest_power_factor_over_relaxation_time_1e10_W_per_m_K2_s": {"300 K": 13, "600 K": 18, "900 K": 17}, "doping_at_that_power_factor_per_cm3": {"300 K": 6e+20, "600 K": 1e+21, "900 K": 1e+21}, "seebeck_coefficient_at_that_power_factor_microvolt_per_K": {"300 K": -162, "600 K": -187, "900 K": -214}, "gap_of_these_bands_eV": 4.88}, "ground_state": {"method": "r²SCAN", "program": "dft", "energy_above_hull_meV_per_atom": 64, "magnetic_order": "none"}, "notes_on_the_results": {"notes": ["The bands are r²SCAN's, corrected by a fit to HSE06's own levels at 47 k-points. Near the edges the fit misses a point that is left out of it by about 5 meV, on average.", "The bands have a gap of 4.88 eV, against a gap of 3.71 eV in r²SCAN with spin–orbit coupling.", "Within 0.3 eV of their bottom, the conduction bands have minima at the zone-boundary point k = (0.5, 0.5, 0) (one valley), at the zone-boundary point k = (0, 1, 0.5) (one valley, 0.04 eV higher) and at Γ (one valley, 0.08 eV higher). Here k is in the reciprocal axes of the conventional cell. Valleys with a barrier of under 15 meV between them count as one.", "The highest power factor is sought among the dopings of 10¹⁷ to 10²¹ per cm³ that give the coefficient the carriers' own sign, and leave the Fermi level within 0.5 eV of the gap. At 600 and 900 K it is still rising at one of those limits.", "The remaining notes are on the crystal's structure and ground state.", "The crystal lies 64 meV per atom above another structure of this formula, one from the Materials Project in space group P-1."]}, "run_times": {"this_property": ["r²SCAN+SOC single point with band energies, 4 runs (11 atoms, 48 k-points): from 11 s (bands at 11 k-points) to 41 s (bands at 99 k-points) on 16 vCPUs (Intel Xeon), summing to 90 s.", "Gaussian-process model of a hybrid's correction to the bands, 3 runs: 2 s each on 4 vCPUs (Intel Xeon), summing to 6 s.", "HSE06+SOC single point with band energies, 2 runs (11 atoms, 24 k-points, light settings): 1.9 min (bands at 16 k-points) and 2.2 min (bands at 20 k-points) on 16 vCPUs (Intel Xeon).", "BoltzTraP2, band interpolation and Boltzmann transport (11 atoms, 12 bands, 154 irreducible k-points): 4 s on 4 vCPUs (Intel Xeon).", "BoltzTraP2, band interpolation and search for valleys (11 atoms, 12 bands, 154 irreducible k-points): 2 s on 4 vCPUs (Intel Xeon).", "Together these used 90 vCPU-minutes."]}}